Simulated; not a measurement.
{"formula": "WOBr4", "space_group": "I4", "property": "point defect", "of": {"defect": "Tb on W's site"}, "method": {"name": "r²SCAN+rVV10 supercell at one k-point, searched from several starting structures in PBEsol, corrected for its size, and set against HSE06's band edges, with the 4f electrons of Tb held in the core, as many as Tb³⁺ has", "program": "VASP 6.6.1, with our DFT code for the band edges and the permittivity, and pydefect 0.10.1 for the correction", "known_error": "This sort of defect wasn't checked systematically, but donors' levels deeper than 0.1 eV were 0.4 eV from measured ones on average, and anion vacancies' 0.6 eV; any level at which the 4f shell of Tb gains or loses an electron is missing, and so is any charge that needs one; formation energies were 0.5 eV off for Schottky and Frenkel pairs, nearly all in halides, and a like calculation of neutral oxygen vacancies was 0.8 eV off."}, "notes": ["Charges from −1 to −3 were calculated, in a supercell of 48 atoms whose images lie 11.9 Å apart. There, at one mean-value k-point, away from Γ, VASP relaxed seven defect structures with PBEsol, and then, with r²SCAN+rVV10, the best at each charge that the defect held. A relaxation stops, often at its first step in the second functional, once it is predicted to gain under 4 meV more in the first or 8 meV in the second, and that gain is counted. One that runs out of steps may have up to 50 meV left. The size correction (after Kumagai and Oba) uses a static permittivity of 8.2 to 9.4 by axis.", "The remaining notes are on the crystal's structure and ground state.", "The gap of a halide in r²SCAN+rVV10 is typically 25 to 35% too narrow, by our tests.", "With spin–orbit coupling a gap in r²SCAN+rVV10 is usually too narrow, so it needn't be nearer the real one than the gap without."], "caution": "Some of these results are doubtful; see the notes after them.", "structure": {"cell": {"a": 9.03, "c": 3.85}, "sites": [["W", "2a", 0, 0, 0], ["O", "2a", 0, 0, 0.4557], ["Br", "8c", 0.0715, 0.7388, 0.9377]], "relaxed_in": "r²SCAN+rVV10", "starting_structure": "a calculated one from the Materials Project"}, "values": {"host_band_gap_eV": 1.8, "stable_charges": [0, -1, -2, -3], "further_charges_may_be_stable": true, "transition_levels": [{"charges": "0/-1", "above_valence_band_eV": 0.22, "below_conduction_band_eV": 1.58, "kind": "shallow acceptor"}, {"charges": "-1/-2", "above_valence_band_eV": 1.43, "below_conduction_band_eV": 0.37}, {"charges": "-2/-3", "above_valence_band_eV": 1.75, "below_conduction_band_eV": 0.05}], "formation_energy_with_fermi_level_at_valence_band_top_eV": {"0": 5.0, "-1": 5.22, "-2": 6.66, "-3": 8.41}, "formation_energy_with_fermi_level_in_mid_gap_eV": 4.32, "growth_for_these_energies": {"chemical_potentials_from_elements_at_0_K_eV": {"Tb": -7.03, "W": -1.08}, "in_equilibrium_with": ["solid WO₂Br₂ (structure by analogy)", "solid TbBr₃ (structure by analogy)", "solid WOBr₃ from our own calculations"]}, "unpaired_electrons_outside_4f_shells": {"-1": 0, "-2": 1, "-3": 0}, "capture_of_a_carrier": {"charge_before": -2, "captures": "hole", "zero_phonon_line_eV": 1.43, "relaxation_energy_eV": 0.69, "mean_phonon_energy_meV": 7, "huang_rhys_factor": 94.2, "classical_barrier_to_nonradiative_capture_eV": 0.2, "emission_peak_if_radiative_eV": 0.74, "emission_width_at_300_K_eV": 0.45}}, "ground_state": {"method": "r²SCAN+rVV10", "program": "our DFT code", "energy_above_hull_meV_per_atom": 0, "magnetic_order": "none"}, "notes_on_the_results": {"notes": ["Aligned by the mean electrostatic potential, HSE06's valence-band top lies 0.36 eV below r²SCAN+rVV10's, and its conduction-band bottom 0.24 eV above r²SCAN+rVV10's, whose gap is 1.21 eV with the supercell's settings. These values leave out spin–orbit coupling, which narrows the ground state's gap by 0.21 eV. Unless it is said below, a deep level stays put while those edges move, so its depth changes by that edge's shift.", "The level (0/−1) is shallow: no supercell had that charge, and a hydrogen-like model with a calculated band mass of 1.3 free-electron masses binds it by roughly 0.22 eV.", "At a charge of −3, it has 2 O at 2.17 Å and 4 Br at 2.76 Å, where W had 2 O at 1.75 to 2.10 Å and 4 Br at 2.46 Å. At a charge of −2, with one unpaired electron and 88% of the atoms' spin on two Br, it has 2 O at 2.16 to 2.21 Å and 4 Br at 2.66 to 2.88 Å, where W had 2 O at 1.75 to 2.10 Å and 4 Br at 2.46 Å, and lies 0.5 Å off the site. At a charge of −1, it has 2 O at 2.18 to 2.22 Å and 4 Br at 2.62 to 3.04 Å, where W had 2 O at 1.75 to 2.10 Å and 4 Br at 2.46 Å, and lies 0.7 Å off the site, and 2 Br atoms have moved 0.7 to 0.9 Å off their sites, and two Br have formed a bond of 2.34 Å.", "By these energies the crystal can't form from Br₂ and O₂ at 1000 K and 1 bar (−1.08 eV for Br and −1.10 eV for O), so the growth that needs the least of those gases is taken, whether or not it is the best. The competing phases have Tb only as trivalent, so a real phase with another valence could raise the defect's least cost.", "At a charge of −2 the defect can capture a hole from the valence-band top, which frees 1.43 eV. The atoms then move, by 19.8 amu^½ Å in mass-weighted distance, and give 0.69 eV to phonons, so the emission peaks at 0.74 eV. Of that relaxation, 0.19 eV is the correction for the cell's size, mostly for the ions' polarisation beyond it. The motion and its forces are only those within the cell. By the forces that set off that motion, the phonons' mean energy is 7 meV, and so the Huang–Rhys factor is 94. That makes the band 0.17 eV wide at half its height in the cold, and 0.45 eV at 300 K. The two states' parabolas cross 0.20 eV up, which is the classical barrier to capture without light. Any error in HSE06's gap passes into these energies. Stiff modes rule the phonons' mean energy, so the Huang–Rhys factor is a lower bound. This isn't the light of a transition within Tb's own d or f shells, which wasn't calculated. The hole is taken from its band's edge, though by this method it first traps itself in this crystal, by 0.31 eV, which would lower the zero-phonon line by as much. In our tests in GaN, this method's emission peaks were 0.15 to 0.9 eV too low.", "The 4f electrons of Tb are held in the core, so any band edge, level or trapping that they would bring is left out. No run was made at a charge of 0, so a deeper state there isn't ruled out. No run was made at a positive charge, since the search stops where PBEsol shows no level of the defect's own for more holes, so such a state isn't ruled out. That near the conduction-band bottom, and at so high a charge, (−2/−3) may not lie in the gap at all, given the error of the correction for the cell's size.", "The level (−2/−3) lies inside r²SCAN's own conduction band, and would leave the gap if it moved with that edge to HSE06's. By this method, one hole traps itself in the perfect crystal by 0.31 eV, which is more than a shallow level here binds it. So it may trap itself beside the defect too, and that level be deeper. This Tb has no valence electron left to give once the defect's charge is −3, so at −1 the further holes are on the host's atoms. Only the nearest neighbours are listed, so longer bonds may be left out."]}, "run_times": {"this_property": ["Our DFT code, r²SCAN single point, 2 runs (6 atoms): 5 s (81 k-points) and 14 s (320 k-points) on 4 vCPUs (AMD EPYC).", "Our DFT code, r²SCAN single point with band energies, 2 runs (6 atoms, 81 k-points): 7 s (bands at 18 k-points) and 14 s (bands at 79 k-points) on 4 vCPUs (AMD EPYC).", "Our DFT code, HSE06 single point with band energies (6 atoms, 162 k-points, bands at 1 k-point): 37 s on 16 vCPUs (AMD EPYC).", "Our DFT code, r²SCAN single point with band energies (6 atoms, 192 k-points, bands at 4 k-points): 12 s on 4 vCPUs (Intel Xeon).", "Our DFT code, r²SCAN DFPT Γ-point phonons, permittivity and Born charges with their ground state (6 atoms, 160 k-points, further k-points of its own for the field's response): 20 s on 16 vCPUs (Intel Xeon).", "pydefect, finite-size charge corrections, 12 runs: 2 to 3 s each on 4 vCPUs (AMD EPYC), summing to 26 s.", "Its runs, timed or not, include those on the perfect crystal, and any on an element, but not those behind its hull of competing phases."]}}